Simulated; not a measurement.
{"film": "amorphous In–Ga–Zn oxide (In:Ga:Zn = 2:1:1)", "defect": "one added H", "method": "Plane-wave PAW DFT in VASP 6.6.1, with the potentials In_d, Ga_d_GW, Zn, O and H, at 450 eV, in a periodic amorphous cell of about 72 metal atoms, made self-consistent at the one k-point (¼, ¼, ¼). Each run begins with a rough one in PBEsol, which in a charged cell gives a BRMIX warning, as it starts from neutral atoms. Every run is a single point at a structure that r²SCAN relaxed in our DFT code, in a cell that a learned potential had quenched. A defect's structure is a minimum from a search about one site. It needn't be the lowest there, nor its charge the stable one. The cell has one defect for about 100 O, and a uniform background cancels any charge. Its O are matched to the perfect film's by the least movement, which also names any vacant site, and a distance from the defect is from the nearest of that site and its H. r²SCAN and LAK are meta-GGAs, and HSE06 is a screened hybrid. A shift is a core electron's binding energy, as XPS sees it, less its element's mean in the perfect cell. An initial-state shift has no hole, and is that of the depth of r²SCAN's 1s level, for the metals too. A shift with the hole comes from the cost in total energy of taking an electron from one atom's O 1s, In 3d, Ga 2p or Zn 2p shell and out of the cell, while the valence electrons relax, without spin, and the atoms and the other core electrons are held. That cost less the 1s level's depth is set against its mean over eight O, or two atoms of that metal, drawn at random from the perfect cell, and the difference is added to the initial-state shift. A defect's cell is aligned with the perfect one on the levels of the half of the atoms that lie furthest from the defect. The atoms described are any hydroxyl's O, the nearest metal to any H on metal and, where electrons are trapped, the nearby metal or pair of metals whose spheres gain most s electrons in r²SCAN. Beside an H, those must also match the metals that hold the electrons in our DFT code. If that leaves no O or no metal, the most changed one is added, which is that within 4 Å whose 1s level the defect moves most, up or down. In, Ga and Zn count as bonded to O within 2.65, 2.35 and 2.5 Å, and to H within 2.45, 2.2 and 2.25, and H to O within 1.3.", "film's_making": "The film is modelled by 8 cubic, periodic and stoichiometric cells of 171 atoms, with no surface and no hydrogen of their own. A learned potential cooled each from a melt, at 10 K/ps from 1,900 to 700 K, at no pressure. r²SCAN relaxed the cells to zero pressure, though a cube keeps a shear stress of about 1 GPa, and aged them: it put a vacancy (neutral, and +2) or a proton at each O, or a hydride beside each metal atom, relaxed, undid that and relaxed again, and kept any form that was over 0.04 eV lower with no O–O or metal–metal bond. A wider search can still find lower ones. A sputtered or ALD film isn't made so, and its structure may differ.", "known_errors": "An initial-state shift can have the wrong sign beside a defect: in our first 450 or so defects, r²SCAN's hole added 0.4 to 1.0 eV at a hydroxyl, and took 0.3 to 1.0 eV from a metal with trapped electrons, 0.2 ± 0.1 from a hydride's metal and 0.1 ± 0.2 from an O beside a vacancy. Beside a charged defect that was alone, with no free carriers, the shifts would be roughly 0.2 eV higher for each positive charge and lower for each negative one, which can be 100% of them, and that isn't added. The few drawn atoms leave the zero of the shifts with a hole unsure by about 0.04 eV, or 8% of a shift of 0.5 eV. In five defects' cells, a cutoff of 600 eV or four k-points moved r²SCAN's shifts by at most 0.01 eV, or 2% of their mean size. Between gases, such shifts were within about 5% of those of PySCF with all electrons, though each metal had only two or three gases. No larger cell was tried, and no second code has repeated a film.", "lab_check": "Against hydroxyls' measured O 1s shifts in eight crystalline hydroxides and oxyhydroxides, r²SCAN's were 14% (0.16 eV) off on average, mostly too small, which passes our bar of 25%. LAK's and HSE06's were 12% off. In amorphous InGaZnO₄, ZnGa₂O₄ and ZnAl₂O₄, seven separations of O 1s from a metal's line, less the same in that metal's own oxide, were 92% (0.23 eV) off in r²SCAN, which misses that bar, though the sources themselves scatter by 0.1 to 0.3 eV. The shifts of metal–metal bonds in GaSe and InSe had the right sign and were 33% too small, but are too few for a test. No shift at a vacancy or a hydride was checked.", "series": "XPS shifts: added H atoms in amorphous In–Ga–Zn oxide (In:Ga:Zn = 2:1:1)", "cell": {"name": "cell 8, site 120", "atoms_with_no_defect": "In36 Ga18 Zn18 O99", "side_Å": 12.94, "film's_density_g/cm³": 6.1}, "charge": "−1", "hydrogen_is": "a hydroxyl", "atoms_within_4_Å_of_the_defect_or_described_below,_by_their_numbers_in_this_cell,_xyz_in_Å": "H 171: 0.00 0.00 0.00; O 92: -0.93 -0.24 0.16; O 120: 1.27 1.17 -0.90; Zn 55: -2.35 0.55 -1.04; O 143: 0.33 -1.02 -2.42; Ga 40: 0.22 0.86 -2.52; In 10: -1.35 -1.12 2.04; O 119: 0.64 -2.03 1.65; In 23: 0.16 2.73 0.19; O 138: -1.08 2.03 -1.70; Zn 68: 0.39 -3.11 0.13; Ga 53: -1.22 -2.10 -2.32; Ga 37: 3.10 1.00 -0.90; In 20: -2.32 2.02 1.43; O 111: -2.83 -1.21 -1.85; O 124: 2.68 0.43 2.44; O 78: -2.81 -2.15 0.94; O 84: 3.44 -0.83 -1.24; O 151: -0.54 0.16 3.79; In 21: 1.15 1.24 3.47; O 113: -3.83 0.69 0.20; O 137: -0.96 -3.60 -1.25; O 150: 0.75 2.98 2.48; In 16: 2.29 -2.03 -2.58", "about_this_form": ["In r²SCAN this form's highest filled level lies over the conduction edge or within 0.3 eV of it, so in a larger cell the band may take its electrons.", "Its H is bonded as at charge +1, and metals nearby trap the two further electrons. Except in Ga-rich films with no In, such forms nearly always lie over their site's form at +1 in HSE06, even with the Fermi level at the conduction edge."], "atoms": [{"line": "O 1s of atom 92", "is": "a hydroxyl's O", "neighbours_(and_how_many_O_each_metal_has)": "Zn at 2.02 Å (4 O), In at 2.11 Å (6 O); H at 0.973 Å", "from_the_defect_Å": 0.97, "in_the_perfect_film": "Zn at 2.05 Å (4 O), In at 2.14 Å (6 O), In at 2.15 Å (6 O), In at 2.23 Å (6 O)", "moved_from_there_Å": 1.18, "initial-state_shift_in_r²SCAN_eV": 0.12, "of_which_the_change_from_the_perfect_film_eV": 0.25, "shift_with_the_hole_eV": {"r²SCAN": 0.6, "LAK": 0.69, "HSE06": 0.54}}, {"line": "In 3d of atom 20", "is": "a metal with a share of the trapped electrons", "neighbours": "O at 2.10, 2.14, 2.23 and 2.36 Å; nearest metal In at 2.86 Å", "from_the_defect_Å": 3.39, "in_the_perfect_film": "O at 2.07, 2.15, 2.15, 2.17, 2.20 and 2.23 Å; nearest metal Zn at 2.86 Å", "moved_from_there_Å": 0.26, "s_electrons_gained_in_r²SCAN": 0.17, "initial-state_shift_in_r²SCAN_eV": 0.03, "of_which_the_change_from_the_perfect_film_eV": 0.66, "shift_with_the_hole_eV": {"r²SCAN": -0.74, "LAK": -0.76, "HSE06": -0.81}}, {"line": "In 3d of atom 23", "is": "a metal with a share of the trapped electrons", "neighbours": "O at 2.17, 2.18, 2.20, 2.37 and 2.37 Å; nearest metal In at 2.86 Å", "from_the_defect_Å": 2.74, "in_the_perfect_film": "O at 2.11, 2.12, 2.18, 2.23, 2.29 and 2.29 Å; nearest metal In at 3.15 Å", "moved_from_there_Å": 0.29, "s_electrons_gained_in_r²SCAN": 0.1, "initial-state_shift_in_r²SCAN_eV": 0.32, "of_which_the_change_from_the_perfect_film_eV": 0.28, "shift_with_the_hole_eV": {"r²SCAN": -0.31, "LAK": -0.33, "HSE06": -0.37}}], "other_atoms_within_4_Å": {"columns": "the atom (and its neighbours), its distance from the defect in Å, its initial-state shift in r²SCAN, and the change in that from the perfect film, in eV", "rows": ["O 120 (InGa2) 1.94 0.08 0.33", "Zn 55 (4 O) 2.63 0.11 -0.06", "O 143 (InGa2) 2.65 0.21 -0.04", "Ga 40 (5 O) 2.67 0.26 0.16", "In 10 (6 O) 2.69 -0.09 0.15", "O 119 (In3Zn) 2.69 -0.33 -0.13", "O 138 (InGa2Zn) 2.86 0.15 0.10", "Zn 68 (4 O) 3.13 0.35 -0.20", "Ga 53 (4 O) 3.36 0.25 0.02", "Ga 37 (4 O) 3.38 -0.33 0.13", "O 111 (GaZn3) 3.59 0.14 -0.05", "O 124 (In3) 3.65 -0.11 -0.02", "O 78 (In2Zn) 3.66 -0.67 -0.10", "O 84 (In2Ga) 3.75 -0.04 0.04", "O 151 (In4) 3.83 0.34 0.13", "In 21 (4 O) 3.86 0.22 0.04", "O 113 (InGaZn2) 3.90 -0.24 0.04", "O 137 (In2GaZn) 3.93 0.47 -0.16", "O 150 (In3Ga) 3.95 0.10 -0.02", "In 16 (6 O) 4.00 0.23 -0.04"]}, "initial-state_shifts_in_r²SCAN_of_the_cell's_98_O_other_than_a_hydroxyl's": {"mean_change_from_the_perfect_film_of_the_12_within_4_Å_eV": 0.01, "greatest_eV": {"here": 1.12, "at_the_same_sites_in_the_perfect_film": 1.08}, "number_over_+0.8_eV": {"here": 2, "at_the_same_sites_in_the_perfect_film": 3}}, "rough_addition_to_the_shifts_beside_the_defect_if_it_were_alone,_with_no_background_or_free_carriers,_as_a_point_charge_in_the_film's_calculated_static_permittivity_eV": -0.19, "mean_seconds_for_one_hole_on_16_vCPUs,_with_the_last_two_starting_from_r²SCAN's_orbitals": {"the start in PBEsol": 280, "r²SCAN": 448, "LAK": 597, "HSE06": 3344}, "run_times": ["r²SCAN ground state, with core levels and field gradients, in VASP, 2 runs (171 to 172 atoms): 517 to 1,074 s each on 16 vCPUs (Intel Xeon).", "single points with a core hole in r²SCAN, then LAK, then HSE06, in VASP, 3 runs (172 atoms): 3,983 to 5,214 s each on 16 vCPUs (AMD EPYC).", "LAK ground state, with core levels and field gradients, in VASP (172 atoms): 686 s on 16 vCPUs (AMD EPYC).", "HSE06 ground state, with core levels and field gradients, in VASP (172 atoms): 3,425 s on 16 vCPUs (Intel Xeon)."]}